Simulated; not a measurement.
{"formula": "GaV4Se8", "space_group": "F-43m", "property": "a calculation that gave no result", "of": "the paramagnet's gap, local moment and mass enhancement, from its frontier d bands alone", "method": {"name": "DMFT on the frontier bands, starting from the crystal as relaxed in r²SCAN", "program": "Quantum ESPRESSO 7.5", "settings": {"bands": "r2scan", "kelvin": 600}, "in_general": "Dynamical mean-field theory, by quantum Monte Carlo without magnetic order, on only the r²SCAN d bands at the Fermi level, which must stand apart. U and J come from the constrained RPA, raised by 15% (PBEsol's by 30%) where only some d orbitals count. Only density–density terms are kept. Correlations between atoms, spin–orbit coupling and other bands, which may narrow a gap, are left out. Quantum ESPRESSO gives the bands, our DFT code U and J, w2dynamics the impurity's solution, and TRIQS the lattice sums. Our own scripts choose the bands, run the loop, fit the self-energy, and derive gaps, masses and γ."}, "notes": ["Its times may leave out other runs that it had begun."], "structure": {"cell": {"a": 10.202}, "sites": [["Ga", "4a", 0, 0, 0], ["V", "16e", 0.396, 0.396, 0.396], ["Se", "16e", 0.1365, 0.1365, 0.1365], ["Se", "16e", 0.6307, 0.6307, 0.6307]], "relaxed_in": "r²SCAN", "starting_structure": "a measured one from the Crystallography Open Database"}, "notes_on_the_results": {"notes": ["In r²SCAN without spin, other bands cross V's d bands or pass the Fermi level beside them, and this tool doesn't disentangle bands, so neither some of the d orbitals nor all five can be treated alone. Its states at the Fermi level are mostly of three d orbitals. Bands from beneath, with little of V's d character, cross or mix with their bands in 8% of the zone, about 0.5 eV above the Fermi level. Bands from above, largely V's other d states, cross or mix with their bands in 88% of the zone, about 1.3 eV above the Fermi level. Bands from beneath, with little of V's d character, cross or mix with all five orbitals' bands in 4% of the zone. Bands from above, with little of V's d character, cross or mix with all five orbitals' bands in 54% of the zone."]}, "run_times": {"this_calculation": ["Quantum ESPRESSO, r²SCAN ground state and orbital-projected bands (13 atoms): 6.4 min on 16 vCPUs (Intel Xeon)."]}}